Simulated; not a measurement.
{"formula": "Sc6IrSe2", "space_group": "P-62m", "property": "electric field gradients and quadrupole couplings", "method": {"name": "r²SCAN", "program": "dft", "known_error": "These runs use's own PAW data, which differ from the ground state's."}, "notes": ["The gradients are for atoms at rest. Vzz is the tensor's principal value of largest size. A coupling is the size of eQVzz/h, for the isotope's tabulated quadrupole moment Q (Stone, IAEA, INDC(NDS)-0833, 2021). A site's number counts its element's sites in the structure's order.", "Spin–orbit coupling is left out, which can move the gradients at and beside Ir. In our tests it moved some heavy elements' by next to nothing, and Bi's in Bi₂Se₃ by over half."], "caution": "Some of these results are doubtful; see the notes after them.", "values": {"sites": {"Sc1": {"Vzz_1e21_V_per_m2": -3.74, "asymmetry": 0.1, "isotope": "45Sc", "quadrupole_coupling_size_MHz": 19.9, "highest_NQR_line_MHz": 4.26}, "Sc2": {"Vzz_1e21_V_per_m2": -3.41, "asymmetry": 0.73, "isotope": "45Sc", "quadrupole_coupling_size_MHz": 18.2, "highest_NQR_line_MHz": 3.67}, "Ir": {"Vzz_1e21_V_per_m2": 30.4, "asymmetry": 0.0, "Vzz_axis": "along c", "isotope": "191Ir", "quadrupole_coupling_size_MHz": 599, "highest_NQR_line_MHz": 300}, "Se": {"Vzz_1e21_V_per_m2": -4.07, "asymmetry": 0.0}}}, "structure": {"cell": {"a": 7.46, "c": 3.748}, "sites": [["Sc", "3f", 0.397, 0, 0], ["Sc", "3g", 0.7488, 0, 0.5], ["Ir", "1a", 0, 0, 0], ["Se", "2d", "1/3", "2/3", 0.5]], "relaxed_in": "r²SCAN", "starting_structure": "a calculated one from the Open Quantum Materials Database"}, "ground_state": {"method": "r²SCAN", "program": "dft", "energy_above_hull_meV_per_atom": 96, "magnetic_order": "none"}, "notes_on_the_results": {"notes": ["By Löwdin's projections in the DFT code, Ir's d orbitals hold 8.10 electrons, and dxy + dx²−y² − (dxz + dyz)/2 − dz² is +0.02, with z along the axis of Vzz. These counts move charge from anions to cations, so they compare only between sites with like neighbours, and to about 0.03 electron. A positive imbalance makes Vzz more positive, but uneven p orbitals, which aren't counted, often outweigh it.", "The gradient at Ir is less sure than the known error says.", "At Sc1, Sc2 and Se, a coarser mesh of k-points may change the gradient by up to a quarter, or by 0.04 × 10²¹ V/m² where it is small."]}, "run_times": {"this_property": ["r²SCAN single point with electric field gradients (9 atoms, 2,662 k-points): 2.8 min on 4 vCPUs (Intel Xeon).", "r²SCAN single point with electric field gradients on a coarser k-mesh as a check (9 atoms, 1,377 k-points): 1.8 min on 4 vCPUs (Intel Xeon).", "r²SCAN single point (9 atoms, 637 k-points): 23 s on 4 vCPUs (AMD EPYC).", "Together these used 20 vCPU-minutes."]}}